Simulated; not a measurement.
{"formula": "CaFe4Al8", "space_group": "I4/mmm", "property": "electric field gradients and quadrupole couplings", "method": {"name": "r²SCAN", "program": "dft", "known_error": "In our tests on 74 crystals, none a known magnet or with a U, 83 quadrupole couplings lay typically 10% from the measured ones, but small ones can be far off, and in four salts with nearly degenerate d orbitals Fe's Mössbauer splittings were mostly 1.6 to 3 times too large."}, "notes": ["The gradients are for atoms at rest. Vzz is the tensor's principal value of largest size. A coupling is the size of eQVzz/h, for the isotope's tabulated quadrupole moment Q (Stone, IAEA, INDC(NDS)-0833, 2021). A site's number counts its element's sites in the structure's order.", "The gradients are those of the magnetic state, whose order, uneven filling of the orbitals or slight distortion can give a site a gradient or an asymmetry that the structure's symmetry forbids. Where it makes a site's atoms differ, the largest is given. An NQR line leaves out the hyperfine field of that order, which would split it.", "The remaining notes are on the crystal's structure and ground state.", "r²SCAN can give a metal moments that are too large, or that the real one lacks, and can choose the wrong order."], "caution": "Some of these results are doubtful; see the notes after them.", "values": {"sites": {"Ca": {"Vzz_1e21_V_per_m2": 1.93, "asymmetry": 0.0, "isotope": "43Ca", "quadrupole_coupling_size_MHz": 1.91, "highest_NQR_line_MHz": 0.408}, "Fe": {"Vzz_1e21_V_per_m2": -2.8, "asymmetry": 0.41}, "Al1": {"Vzz_1e21_V_per_m2": -2.37, "asymmetry": 0.17, "Vzz_axis": "at right angles to c", "isotope": "27Al", "quadrupole_coupling_size_MHz": 8.41, "highest_NQR_line_MHz": 2.51}, "Al2": {"Vzz_1e21_V_per_m2": 3.11, "asymmetry": 0.83, "Vzz_axis": "at right angles to c", "isotope": "27Al", "quadrupole_coupling_size_MHz": 11.0, "highest_NQR_line_MHz": 2.99}}}, "structure": {"cell": {"a": 8.749, "c": 5.033}, "sites": [["Ca", "2a", 0, 0, 0], ["Fe", "8f", 0.25, 0.25, 0.25], ["Al", "8i", 0.3389, 0, 0], ["Al", "8j", 0.2734, 0.5, 0]], "relaxed_in": "r²SCAN", "starting_structure": "a calculated one from the Materials Project"}, "ground_state": {"method": "r²SCAN", "program": "dft", "energy_above_hull_meV_per_atom": 0, "magnetic_order": "ferromagnetic"}, "notes_on_the_results": {"notes": ["By Löwdin's projections, Al1's p orbital along the axis of Vzz holds 0.88 electrons, and the two across it 0.72 each on average; Al2's p orbital along the axis of Vzz holds 0.68 electrons, and the two across it 0.85 each on average. These counts move charge from anions to cations, so they compare only between sites with like neighbours, and to about 0.03 electron. So small an imbalance says little about the gradient.", "At Ca and Fe, a coarser mesh of k-points may change the gradient by up to a quarter, or by 0.04 × 10²¹ V/m² where it is small.", "Where the asymmetry is near 1, Vzz's sign and axis say little."]}, "run_times": {"this_property": ["r²SCAN single point with electric field gradients, 2 runs (13 atoms, spin-polarised): 8 s (500 k-points) and 20 s (1,215 k-points) on 16 vCPUs (AMD EPYC).", "r²SCAN single point (13 atoms, 640 k-points, spin-polarised): 13 s on 16 vCPUs (AMD EPYC).", "Together these used 11 vCPU-minutes."]}}